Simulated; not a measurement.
{"material": "amorphous SiO₂/largely crystalline HfO₂ with an oxide layer of 50% Na and 50% Zr", "family": "dipole layers between amorphous silica and largely crystalline hafnia", "design": {"dopant": "Zr", "codopant": "Na", "share": 50}, "added_cations_1e14_per_cm2": {"Na": 3.63, "Zr": 3.63}, "method": "Learned potentials made this structure. NEP89 quenched the two films, and PET-MAD relaxed them, and then, with every mass set to 25 u, melted the middle of the stack at 5000 K, held it at 3200 K for 4.5 ps, cooled it to 1400 K in 9 ps and then to 100 K, and relaxed it. r²SCAN at 500 eV (PAW, Γ point, dipole correction) then relaxed it for up to 12 steps, towards 0.12 eV/Å. Atoms tagged 0 stayed where the potentials put them, and those tagged 2 moved as one body. The undoped stacks' and crystalline oxides' values were calculated beforehand in the DFT code, with the same PAW files. A threshold shift is the vacuum step of a blank, which is the same stack with a layer of HfO₂, less this stack's.", "check_against_measurements": "This method missed its check: for six elements, differences between mean shifts were 0.32 V off, where 0.25 was allowed and predicting no change gives 0.44. That supports a large change's direction, and not its size. The other quantities are unchecked. No measured shift was compared for Na. No measured shift was compared for Zr.", "limits": "There is no silicon channel, gate metal or fixed charge, and the layer was put at the interface by hand. The potentials have no explicit long-range electrostatics. PET-MAD's energies favour large dipoles more than r²SCAN's do, so it probably exaggerates differences between layers. The slab's free faces can set its gap. The melt's height is fixed by an assumed volume for each oxide, which the added thickness mostly repeats.", "note": "This is one small glass. Its step scatters from glass to glass by 0.6 to 1.2 V, depending on the layer, so only the mean of many is a prediction. A state's shares are as the DFT code divides it among the atoms, and another division would give other shares.", "zero_of_the_shifts": "The blank only adds HfO₂ to HfO₂, which should shift nothing, yet its vacuum step lies 0.26 ± 0.05 V from that of the stack with no layer, for an unknown cause. So the zero of these shifts is unsure by about that much, and those from the blank were mostly more negative than the measured ones.", "threshold_shift_of_all_cells_V": {"mean": -0.966, "standard_error": 0.083, "cells": 127, "mean_from_the_stack_with_no_layer": -0.701}, "r2SCAN": {"vacuum_step_hafnia_less_silica_eV": -0.42, "slab_gap_eV": 3.765, "highest_filled_state_shares": {"Si": 0.01, "O": 0.92, "Hf": 0.02, "Zr": 0.04, "Na": 0.02}, "lowest_empty_state_shares": {"Si": 0.01, "O": 0.35, "Hf": 0.07, "Zr": 0.53, "Na": 0.05}, "threshold_shift_V": -0.972, "largest_force_left_eV_per_angstrom": 0.077, "dopants": {"Na": {"effective_coordination_number": 3.93, "oxygen_bond_angstrom": 2.317, "share_of_its_oxygens_on_Si": 0.33, "share_of_its_oxygens_on_Hf": 0.73}, "Zr": {"effective_coordination_number": 4.49, "oxygen_bond_angstrom": 2.043, "share_of_its_oxygens_on_Si": 0.24, "share_of_its_oxygens_on_Hf": 0.65}}, "Si_O_Si_bridges": 45, "oxygens_on_one_Si": 6, "O_O_bonds": 0}, "structure_from_the_learned_potentials": {"cell_angstrom": [10.5, 10.5, 29.0], "elements": "Si O O O O O O O O O Si Si O Si O O O O O Si O O Si Si Si O O Si O O O O O Si Si Si Si O O O Si O Si O O Si O Si O O O O O O O Si Si O O Si O Si Si O O Si O O O O O Si Hf Hf O Hf Hf O O O Hf O Hf O O O O O O O O O O O Hf Hf O O O O O O O O O O O Hf O O O Hf O Hf Hf O Hf O O Hf O Hf Hf O O Hf O O Hf O O Hf Hf O Hf O O O Hf O Hf O O Hf O Zr Zr O O O O Na Na Na O O Na Zr O O Zr O", "tags": "010010000000111110100001100110100011110101010110101010110010011000011110111212122212222222211122112221121221121212111212122211122111212111121221111111111111111111", "positions_angstrom": [[1.001, 0.464, 6.408], [0.846, 9.028, 10.069], [0.733, 9.462, 5.782], [10.414, 1.648, 6.067], [2.95, 8.388, 11.733], [9.079, 9.995, 8.746], [3.467, 5.588, 7.621], [7.79, 6.24, 5.42], [2.524, 7.428, 5.795], [0.857, 7.606, 7.733], [3.625, 1.691, 6.872], [9.263, 5.832, 6.003], [8.677, 7.859, 14.169], [4.24, 9.37, 11.628], [4.933, 1.63, 14.417], [7.319, 1.258, 12.576], [8.003, 7.231, 10.874], [1.061, 4.887, 7.97], [10.332, 10.213, 15.215], [0.24, 6.236, 8.363], [2.949, 3.075, 7.359], [9.174, 3.035, 8.1], [0.988, 7.881, 6.131], [8.949, 5.933, 10.65], [2.521, 3.567, 11.374], [4.939, 6.402, 5.472], [7.831, 2.153, 6.042], [0.52, 1.143, 11.859], [10.345, 6.346, 9.905], [4.55, 7.909, 7.552], [3.943, 0.16, 12.558], [6.599, 3.22, 8.1], [0.977, 0.293, 8.014], [2.572, 4.368, 8.233], [7.046, 1.062, 11.03], [0.086, 10.256, 9.269], [0.563, 5.805, 12.612], [7.527, 9.952, 10.719], [10.41, 6.859, 5.411], [5.62, 8.609, 12.051], [3.802, 6.824, 6.587], [7.86, 2.282, 10.268], [9.294, 2.764, 6.476], [8.099, 4.795, 9.866], [5.089, 1.95, 6.204], [6.405, 7.286, 11.376], [2.847, 4.034, 9.824], [7.906, 3.385, 9.077], [1.568, 2.271, 11.36], [3.947, 0.714, 8.105], [5.435, 1.403, 10.632], [9.305, 6.053, 7.627], [10.344, 0.826, 10.433], [6.349, 5.993, 7.582], [1.757, 4.854, 12.052], [3.805, 1.667, 13.27], [7.565, 9.588, 9.076], [6.233, 4.165, 5.645], [0.656, 7.428, 12.265], [6.339, 5.727, 5.976], [6.504, 0.295, 8.85], [4.971, 0.485, 9.346], [1.376, 8.709, 11.57], [2.498, 0.951, 5.96], [7.126, 8.416, 8.057], [6.422, 2.822, 6.513], [9.533, 4.225, 5.751], [9.59, 5.3, 12.021], [5.677, 7.11, 9.902], [3.776, 3.02, 12.29], [4.314, 9.69, 10.045], [5.906, 7.376, 8.287], [1.972, 3.076, 19.307], [8.615, 3.29, 19.421], [10.086, 6.796, 16.699], [8.791, 7.094, 23.161], [5.432, 8.429, 19.35], [1.788, 8.348, 21.576], [8.278, 2.417, 14.904], [1.791, 0.373, 21.771], [3.54, 9.76, 22.06], [5.29, 8.348, 21.578], [7.388, 0.528, 18.287], [0.044, 5.944, 23.584], [3.54, 3.137, 23.531], [8.791, 5.621, 21.775], [0.04, 8.384, 23.533], [5.289, 3.098, 21.575], [7.036, 3.136, 23.531], [7.04, 8.386, 23.536], [3.542, 0.697, 23.585], [10.332, 6.942, 19.495], [6.918, 6.398, 15.912], [8.716, 4.786, 18.004], [3.541, 4.509, 22.06], [0.04, 9.759, 22.063], [1.42, 3.945, 17.616], [6.826, 1.99, 19.561], [0.041, 3.136, 23.529], [7.04, 0.697, 23.589], [1.791, 3.099, 21.575], [4.866, 8.431, 15.406], [6.93, 9.8, 14.644], [3.541, 5.946, 23.587], [3.91, 2.022, 18.754], [8.79, 8.348, 21.578], [5.292, 0.373, 21.771], [8.824, 8.344, 19.462], [5.237, 9.9, 17.944], [5.289, 5.623, 21.772], [1.562, 1.214, 18.871], [7.04, 9.759, 22.065], [0.036, 9.458, 19.949], [1.792, 7.093, 23.158], [3.175, 0.187, 18.255], [6.549, 1.149, 16.638], [10.411, 7.573, 15.013], [8.79, 0.372, 21.776], [3.228, 0.25, 16.192], [5.291, 1.844, 23.158], [7.15, 7.188, 19.224], [8.79, 1.844, 23.16], [5.29, 7.094, 23.161], [7.039, 5.947, 23.585], [9.01, 1.721, 18.318], [3.396, 7.296, 16.493], [7.07, 9.642, 19.951], [0.041, 0.696, 23.585], [1.792, 1.846, 23.158], [2.035, 6.634, 18.152], [8.584, 9.438, 17.851], [1.564, 8.141, 19.434], [7.039, 4.51, 22.06], [3.533, 4.292, 19.968], [0.042, 4.51, 22.059], [1.885, 8.32, 15.042], [6.984, 4.501, 19.961], [0.074, 4.087, 19.856], [0.234, 5.505, 18.079], [1.793, 5.624, 21.768], [5.285, 3.319, 19.41], [3.536, 8.387, 23.53], [8.79, 3.098, 21.576], [5.312, 10.482, 15.67], [2.333, 1.603, 13.971], [6.809, 5.765, 17.769], [1.722, 10.321, 14.811], [4.88, 7.058, 18.013], [6.413, 6.418, 12.731], [0.479, 5.784, 14.205], [3.466, 5.726, 15.618], [10.479, 0.15, 17.748], [6.262, 3.168, 15.619], [8.423, 3.418, 12.823], [10.009, 1.594, 12.972], [1.846, 9.207, 17.795], [2.083, 4.046, 15.341], [6.687, 7.676, 14.436], [1.118, 10.123, 12.431], [5.721, 4.148, 17.643], [8.505, 0.755, 14.222], [3.498, 9.278, 19.858]]}, "structure_after_r2SCAN": {"cell_angstrom": [10.5, 10.5, 29.0], "elements": "Si O O O O O O O O O Si Si O Si O O O O O Si O O Si Si Si O O Si O O O O O Si Si Si Si O O O Si O Si O O Si O Si O O O O O O O Si Si O O Si O Si Si O O Si O O O O O Si Hf Hf O Hf Hf O O O Hf O Hf O O O O O O O O O O O Hf Hf O O O O O O O O O O O Hf O O O Hf O Hf Hf O Hf O O Hf O Hf Hf O O Hf O O Hf O O Hf Hf O Hf O O O Hf O Hf O O Hf O Zr Zr O O O O Na Na Na O O Na Zr O O Zr O", "tags": "010010000000111110100001100110100011110101010110101010110010011000011110111212122212222222211122112221121221121212111212122211122111212111121221111111111111111111", "positions_angstrom": [[1.001, 0.464, 6.408], [0.841, 9.035, 10.038], [0.733, 9.462, 5.782], [10.414, 1.648, 6.067], [2.89, 8.402, 11.706], [9.079, 9.995, 8.746], [3.467, 5.588, 7.621], [7.79, 6.24, 5.42], [2.524, 7.428, 5.795], [0.857, 7.606, 7.733], [3.625, 1.691, 6.872], [9.263, 5.832, 6.003], [8.35, 8.056, 13.934], [4.179, 9.382, 11.59], [4.705, 1.749, 14.318], [7.172, 1.291, 12.541], [7.943, 7.217, 10.879], [1.061, 4.887, 7.97], [10.019, 10.117, 15.081], [0.24, 6.236, 8.363], [2.949, 3.075, 7.359], [9.174, 3.035, 8.1], [0.988, 7.881, 6.131], [8.914, 5.942, 10.641], [2.38, 3.68, 11.364], [4.939, 6.402, 5.472], [7.831, 2.153, 6.042], [0.454, 1.208, 11.885], [10.309, 6.362, 9.895], [4.55, 7.909, 7.552], [3.871, 0.216, 12.43], [6.599, 3.22, 8.1], [0.977, 0.293, 8.014], [2.572, 4.368, 8.233], [6.994, 1.076, 10.989], [0.08, 10.272, 9.274], [0.468, 5.9, 12.641], [7.498, 9.954, 10.717], [10.41, 6.859, 5.411], [5.559, 8.628, 12.05], [3.802, 6.824, 6.587], [7.851, 2.273, 10.251], [9.294, 2.764, 6.476], [8.082, 4.798, 9.848], [5.089, 1.95, 6.204], [6.342, 7.272, 11.37], [2.79, 4.106, 9.828], [7.906, 3.385, 9.077], [1.32, 2.477, 11.338], [3.947, 0.714, 8.105], [5.393, 1.436, 10.573], [9.305, 6.053, 7.627], [10.341, 0.837, 10.43], [6.349, 5.993, 7.582], [1.704, 4.99, 12.093], [3.627, 1.698, 13.146], [7.565, 9.588, 9.076], [6.233, 4.165, 5.645], [0.534, 7.51, 12.242], [6.339, 5.727, 5.976], [6.504, 0.295, 8.85], [4.963, 0.472, 9.33], [1.319, 8.754, 11.559], [2.498, 0.951, 5.96], [7.126, 8.416, 8.057], [6.422, 2.822, 6.513], [9.533, 4.225, 5.751], [9.541, 5.317, 12.013], [5.638, 7.114, 9.888], [3.634, 3.054, 12.197], [4.321, 9.66, 10.005], [5.906, 7.376, 8.287], [1.528, 3.471, 19.193], [8.174, 3.701, 19.306], [9.637, 7.14, 16.528], [8.327, 7.513, 23.018], [5.011, 8.768, 19.236], [1.323, 8.767, 21.433], [8.122, 2.357, 14.945], [1.326, 0.792, 21.628], [3.076, 10.179, 21.917], [4.825, 8.767, 21.435], [6.985, 0.941, 18.228], [-0.421, 6.363, 23.441], [3.076, 3.556, 23.388], [8.326, 6.04, 21.631], [-0.424, 8.803, 23.39], [4.824, 3.517, 21.432], [6.572, 3.555, 23.387], [6.575, 8.806, 23.393], [3.077, 1.116, 23.442], [9.903, 7.359, 19.322], [6.604, 6.672, 15.828], [8.302, 5.159, 17.874], [3.076, 4.928, 21.917], [-0.424, 10.178, 21.919], [1.005, 4.351, 17.5], [6.402, 2.403, 19.487], [-0.424, 3.555, 23.386], [6.575, 1.116, 23.446], [1.326, 3.518, 21.432], [4.519, 8.66, 15.272], [6.671, 9.954, 14.718], [3.076, 6.365, 23.444], [3.485, 2.382, 18.643], [8.325, 8.767, 21.435], [4.828, 0.792, 21.627], [8.39, 8.746, 19.328], [4.816, 10.183, 17.819], [4.825, 6.042, 21.628], [1.145, 1.62, 18.719], [6.575, 10.178, 21.921], [-0.416, 9.878, 19.805], [1.327, 7.512, 23.015], [2.76, 0.57, 18.13], [6.098, 1.508, 16.615], [10.06, 7.838, 14.843], [8.325, 0.791, 21.632], [2.929, 0.556, 16.086], [4.826, 2.263, 23.015], [6.737, 7.584, 19.097], [8.326, 2.264, 23.017], [4.825, 7.513, 23.017], [6.574, 6.366, 23.441], [8.602, 2.125, 18.255], [3.085, 7.485, 16.355], [6.615, 10.032, 19.822], [-0.424, 1.116, 23.442], [1.327, 2.265, 23.015], [1.606, 7.073, 17.954], [8.154, 9.849, 17.727], [1.115, 8.586, 19.254], [6.574, 4.929, 21.917], [3.094, 4.692, 19.82], [-0.423, 4.929, 21.916], [1.637, 8.467, 14.941], [6.516, 4.934, 19.801], [-0.364, 4.505, 19.72], [-0.204, 5.9, 17.94], [1.328, 6.043, 21.625], [4.835, 3.694, 19.267], [3.072, 8.806, 23.387], [8.325, 3.517, 21.433], [5.02, 10.691, 15.646], [2.111, 1.571, 13.734], [6.382, 6.093, 17.697], [1.455, 10.427, 14.821], [4.496, 7.349, 17.927], [6.236, 6.4, 12.7], [0.285, 5.952, 14.221], [3.267, 5.91, 15.514], [10.033, 0.577, 17.638], [6.057, 3.412, 15.477], [8.416, 3.422, 12.88], [9.878, 1.565, 12.972], [1.344, 9.678, 17.618], [1.78, 4.344, 15.346], [6.366, 7.869, 14.329], [1.041, 10.154, 12.403], [5.329, 4.458, 17.493], [8.299, 0.721, 14.176], [3.034, 9.659, 19.696]]}, "run_times": ["melt and quench of 2 cells with the learned potential PET-MAD, 64 runs (162 atoms): 2,088 to 6,656 s each on 4 vCPUs (AMD EPYC, Intel Xeon).", "r²SCAN relaxation, 127 runs (162 atoms): 109 to 982 s each on 16 vCPUs (AMD EPYC, Intel Xeon).", "HSE06 single point, 4 runs (162 atoms): 477 to 1,001 s each on 16 vCPUs (AMD EPYC, Intel Xeon)."]}